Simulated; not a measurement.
{"step": "CH3NCH2* → CH2NCH2* + H*", "face": "Ni₂Al₃(10-11)", "about": "Part of a network of reactions for the thermal atomic layer deposition of Ni2Al3 on itself. The slab was cut from the crystal at rev-vdW-DF2's lattice (a = 4.023, c = 4.895 Å), and is 8.5 Å thick, with its lowest 56% of atoms held and Al outermost. In rev-vdW-DF2 it had the lowest surface energy of 27 endings of 9 low-index faces that aren't polar, each in its smallest cell, at chemical potentials midway between those of the film's equilibria with its two neighbouring solids. In rev-vdW-DF2's tests of this slab with Cl, CO and an adatom, a finer k-mesh than the energies' moved an energy of adsorption by up to 0.01 eV (0.9%), a wider cell (where the site was the same) by 0.01 eV (0.9%), and more held layers by 0.04 eV (2.9%), where the percentages are of those energies' mean size.", "method": "Plane-wave PAW DFT in our DFT code. rev-vdW-DF2 made the structures and vibrations, from starts that learned potentials proposed, and r²SCAN+rVV10, optB88-vdW and RPBE are single points on those structures. optB88-vdW is close kin to rev-vdW-DF2, so their agreement shows little, and RPBE has no dispersion, so it binds large fragments too weakly. A star marks what is adsorbed. Each fragment is alone in its cell on a clean face, where a film that grows is crowded and rough. Energies are electronic, with no zero-point energy unless they say so. The slab is Al60Ni30, with its lowest 50 atoms held, in a cell of 1.21 nm² by 25 Å, with a dipole correction. Its k-mesh is 2×2 shifted for structures and 3×3 for energies, which are extrapolated from a Gaussian smearing of 0.2 eV. Each energy had a search for lower electronic states. rev-vdW-DF2's also tested for a magnet, and the other methods have spin only where it found one. Wavenumbers are with the slab held still, so by the reduced mass the stretch of a bond to one of its atoms is too low, by up to about half where that atom is much the lighter. Reactants and products are each at their lowest found, and apart, from runs that aren't among those timed here. Free molecules and solids were relaxed in rev-vdW-DF2 too, in cells and meshes of their own, and each method has one cutoff for them and the slab. Atoms count as bonded within 1.22 times the sum of their covalent radii plus 0.1 Å, and hollows of different stacking aren't told apart.", "search": "The learned potential PET-MAD began 18 scans and 40 guesses with the bonds half made, and refined the lowest, which it also tried at 24 other places. Another learned potential climbed from 32 copies of the lowest tops. DFT tried 2 of the lowest paths, and a lower one may exist. Moves between sites and conformers are taken to be faster than the step. One calculator jumped between all these structures, which is the likely cause of any warning on its trajectory's energy.", "known_errors": ["Against 15 barriers of small molecules on Ru, Rh, Ir and NiAl, derived from measurements (three are those of functionals that match molecular beams, one of them RPBE), the mean absolute error was 0.41 eV (46% of the mean size) in rev-vdW-DF2, 0.50 (55%) in r²SCAN+rVV10, 0.35 (39%) in optB88-vdW and 0.16 (18%) in RPBE. On average rev-vdW-DF2 put the 7 from the gas 0.56 eV (77%) too low, the 5 splittings on the surface 0.29 eV (31%) too low and the 3 recombinations 0.28 eV (22%) too high. In rev-vdW-DF2, 29 differences between them of over 0.2 eV (0.87 on average) were 58% off, and 86% had the right sign. So rev-vdW-DF2 missed our pass mark (0.2 eV and 25%, with differences under 50% off and 85% right in sign). RPBE met it. Trends between faces are barely tested. No measured case had a halogen, a precursor or a large ligand, or was on Mo or a silicide.", "A random 162 steps were searched again on PET-MAD alone, about three times as hard and from another seed. In rev-vdW-DF2 its top was over 0.1 eV lower (about 14% of a typical barrier) in 24, and that much higher in 11. Only 10 of the lower ones were converged saddles that lead to the products, and those were at most 0.5 eV lower.", "As a test of the program alone, VASP made r²SCAN+rVV10 single points on the same structures for 1099 steps of smaller fragments without spin. Its barriers differed from our DFT code's by a mean 0.004 eV (0.6% of their mean size), and by at most 0.03."], "outcome": "The top is a saddle that was converged on DFT's forces, with a negative curvature along its mode. DFT relaxations from its two sides gave the structures before and after it. Those could stop at 0.05 eV/Å, so either may be a shelf and no true minimum.", "top_above_the_reactants_eV": {"rev-vdW-DF2": 0.77, "r²SCAN+rVV10": 0.78, "optB88-vdW": 0.75, "RPBE": 0.81, "range": "0.06 eV, 8% of their mean size (0.03 eV without RPBE)"}, "top_above_the_free_molecule_eV": {"rev-vdW-DF2": -1.76, "r²SCAN+rVV10": -1.9, "optB88-vdW": -1.84, "RPBE": -0.95, "range": "0.95 eV, 59% of their mean size (0.14 eV without RPBE)", "signs": "agree"}, "reaction_energy_eV": {"rev-vdW-DF2": 0.25, "r²SCAN+rVV10": 0.29, "optB88-vdW": 0.21, "RPBE": 0.28, "range": "0.08 eV, 31% of their mean size (0.08 eV without RPBE)", "signs": "agree"}, "rates": {"about": "By transition-state theory, at kT/h over the highest in free energy of the top and the two sides, with no tunnelling, diffusion or count of equivalent paths. Where two fragments meet, a constant is per site, and is to be multiplied by both coverages. The adsorbate's atoms vibrate harmonically on a rigid slab, with imaginary modes and those under 50 cm⁻¹ raised to that, which understates the entropy of what is loosely bound.", "°C": [200, 300, 400], "forward": {"rev-vdW-DF2_zero_point_change_to_the_top_eV": -0.14, "rev-vdW-DF2_prefactor_over_the_top_at_300_°C_per_s": "5.1e+12", "log10_rate_constant_per_s": {"rev-vdW-DF2": [6.0, 7.2, 8.1], "r²SCAN+rVV10": [5.9, 7.1, 8.0], "optB88-vdW": [6.2, 7.4, 8.2], "RPBE": [5.6, 6.9, 7.8], "range": [0.6, 0.5, 0.4], "range_without_RPBE": [0.3, 0.3, 0.2]}}, "backward": {"rev-vdW-DF2_zero_point_change_to_the_top_eV": 0.02, "rev-vdW-DF2_prefactor_over_the_top_at_300_°C_per_s": "5.8e+12", "log10_rate_constant_per_s": {"rev-vdW-DF2": [7.0, 8.0, 8.7], "r²SCAN+rVV10": [7.3, 8.3, 8.9], "optB88-vdW": [6.7, 7.8, 8.5], "RPBE": [6.9, 7.9, 8.6], "range": [0.6, 0.5, 0.4], "range_without_RPBE": [0.6, 0.5, 0.4]}}, "from_the_gas": {"about": "Of an ideal gas that is trapped at every collision, and then either leaves or takes this step, on 15 sites a nm².", "collisions_per_site_and_s_at_10_Pa": [12000.0, 11000.0, 10000.0], "log10_chance_per_collision": {"rev-vdW-DF2": [0.0, 0.0, 0.0], "r²SCAN+rVV10": [0.0, 0.0, 0.0], "optB88-vdW": [0.0, 0.0, 0.0], "RPBE": [0.0, 0.0, 0.0], "range": [0.0, 0.0, 0.0], "range_without_RPBE": [0.0, 0.0, 0.0]}}}, "in_rev-vdW-DF2": {"apart": {"CH3NCH2*": "C to 1 Al; N to 2 Al", "CH2NCH2*": "C to 1 Al (×2); N to 1 Al", "H*": "H to 1 Al"}, "along_the_path": {"before": {"eV_against_the_top_on_the_structures_mesh": -0.77, "parting_C5–H8_Å": 1.1, "bonded": "C to 1 Al; N to 2 Al"}, "top": {"eV_against_the_top_on_the_structures_mesh": 0.0, "parting_C5–H8_Å": 1.7, "bonded": "C to 1 Al; N to 1 Al; H to 1 Al"}, "after": {"eV_against_the_top_on_the_structures_mesh": -0.08, "parting_C5–H8_Å": 2.47, "bonded": "C to 1 Al; N to 1 Al; H to 1 Al"}}, "at_the_top": {"bonds_to_the_slab_Å": {"C1–Al(s)": [2.05], "N4–Al(s)": [1.95], "H8–Al(s)": [1.7]}, "own_bonds_Å": {"C1–H2": 1.1, "C1–H3": 1.11, "C1–N4": 1.48, "N4–C5": 1.32, "C5–H6": 1.09, "C5–H7": 1.1}, "bader_charge_e": -1.57, "bader_charges_e": {"C1": -0.29, "H2": -0.01, "H3": -0.01, "N4": -1.37, "C5": 0.57, "H6": 0.04, "H7": 0.05, "H8": -0.55}, "work_function_eV": {"clean": 3.87, "with_it": 3.66}, "largest_move_of_a_slab_atom_Å": 0.29, "wavenumbers_cm-1": "447i 136 173 202 311 396 446 529 571 623 881 885 1015 1089 1129 1213 1335 1388 1436 1540 2892 2952 2985 3083", "structure_Å": "C1 0.00 0.00 2.10; H2 0.59 0.59 2.82; H3 -1.02 -0.11 2.51; N4 0.59 -1.34 1.94; C5 1.66 -1.67 2.63; H6 2.00 -2.71 2.59; H7 1.95 -1.09 3.52; H8 3.08 -1.22 1.80; Al(s) -0.11 0.81 0.22; Al(s) 0.42 -2.08 0.14; Al(s) 3.36 -1.15 0.13"}}, "notes": ["No barrier was sought between the gas and its adsorbed state."], "run_times": ["a search for a fragment's poses with the learned potential PET-MAD (98 atoms): 441 s on 16 vCPUs (Intel Xeon).", "a search for a step's saddles with the learned potential PET-MAD (98 atoms): 1,057 s on 16 vCPUs (Intel Xeon).", "rev-vdW-DF2 search for a saddle and its ends in our DFT code, with the learned potential PET-MAD choosing the steps (98 atoms): 561 s on 16 vCPUs (AMD EPYC).", "rev-vdW-DF2 relaxation of a slab in our DFT code (90 atoms): 31 s on 16 vCPUs (AMD EPYC).", "rev-vdW-DF2 single point on a slab in our DFT code, with a search for lower electronic states, 3 runs (90 to 98 atoms): 43 to 650 s each on 16 vCPUs (AMD EPYC, Intel Xeon).", "r²SCAN+rVV10 single point on a slab in our DFT code, with a search for lower electronic states, 2 runs (90 to 98 atoms): 126 to 135 s each on 16 vCPUs (AMD EPYC).", "optB88-vdW single point on a slab in our DFT code, with a search for lower electronic states, 2 runs (90 to 98 atoms): 32 to 141 s each on 16 vCPUs (AMD EPYC, Intel Xeon).", "RPBE single point on a slab in our DFT code, with a search for lower electronic states, 2 runs (90 to 98 atoms): 38 to 42 s each on 16 vCPUs (AMD EPYC).", "searches for saddles and their ends with a learned potential, and not DFT (98 atoms): 12 s on one shared H100.", "rev-vdW-DF2 force constants of an adsorbate by finite differences in our DFT code, 2 runs (98 atoms): 317 to 516 s each on 16 vCPUs (AMD EPYC, Intel Xeon)."]}